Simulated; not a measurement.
{"formula": "Sr2CuTaO6", "space_group": "Fm-3m", "property": "magnetic ordering temperature, exchange couplings and magnons", "method": {"name": "r²SCAN linear response, with a classical Monte Carlo", "program": "The DFT code and UppASD 6.0.2", "known_error": "On insulators it came within a fifth of the measured ordering temperature for 10 of 16 in our first test, but within a quarter for only 3 of 11 in a second, where it gave 0.5 to 5 times the measured one."}, "notes": ["The spins are turned slightly, with all the electrons free to relax, and the energy is mapped on E = −Σ J e·e over pairs of unit vectors, so a positive J favours parallel spins.", "The magnons are from linear spin-wave theory without anisotropy.", "The response is on a k-mesh of 108 points, with 212 empty bands and a smearing of 0.05 eV.", "The Curie–Weiss temperature is much rougher than an ordering temperature, and can have the wrong sign where couplings compete.", "A coupling's neighbours are the number of such pairs that an atom of its first site has, on average.", "With the same couplings, quantum spins S would have mean-field and Curie–Weiss temperatures (S + 1)/S times as large as these classical ones.", "On Cu, r²SCAN's magnons are probably too high, as Sr₂CuO₂Cl₂'s are by over half.", "The values leave out spin–orbit coupling.", "The remaining notes are on the crystal's structure and ground state.", "r²SCAN can choose the wrong magnetic order, or give one to a crystal that really has none."], "caution": "The crystal's structure or ground state is in some doubt; see the notes after the results.", "structure": {"cell": {"a": 7.874}, "sites": [["Sr", "8c", 0.25, 0.25, 0.25], ["Cu", "4a", 0, 0, 0], ["Ta", "4b", 0.5, 0.5, 0.5], ["O", "24e", 0.25, 0, 0]], "relaxed_in": "r²SCAN", "starting_structure": "a calculated one from the Open Quantum Materials Database"}, "values": {"neel_temperature_K": 255, "mean_field_temperature_K": 348, "curie_weiss_temperature_K": -339, "model_keeps_the_order": true, "magnon_bandwidth_meV": 104, "fastest_magnon_speed_km_per_s": 71, "mean_spins_with_what_they_induce_μB": {"Cu": 1.75}, "chief_couplings": [{"pair": "Cu–Cu", "distance_Å": 5.57, "neighbours": 6, "spins": "parallel", "J_meV": 0.25}, {"pair": "Cu–Cu", "distance_Å": 5.57, "neighbours": 6, "spins": "opposed", "J_meV": 0.18}, {"pair": "Cu–Cu", "distance_Å": 7.87, "neighbours": 6, "spins": "opposed", "J_meV": -15.6}, {"pair": "Cu–Cu", "distance_Å": 11.13, "neighbours": 12, "spins": "parallel", "J_meV": -0.03}]}, "ground_state": {"method": "r²SCAN", "program": "dft", "energy_above_hull_meV_per_atom": 29, "magnetic_order": "antiferromagnetic"}, "notes_on_the_results": {"notes": ["In this calculation it is an insulator. The moment on O (0.10 μB) counts as induced, and not as a spin.", "All of one atom's couplings add up to: Cu +90.4 meV. In such a sum each counts as positive where it favours this order. The model fades them out between 7 and 14 Å, and each sum is of the faded ones, though the chief couplings are given whole. In the model, parallel spins lie 89 meV per spin above this order, with the structure held.", "In the model this order is stable against every small turn, so no spiral, canting or other order lies lower.", "The remaining notes are on the crystal's structure and ground state.", "Without a U, the gap in r²SCAN of a compound with moments on an open d shell can be several times too narrow."]}, "run_times": {"this_property": ["r²SCAN single point (20 atoms, 64 k-points, spin-polarised, light settings): 7 s on 4 vCPUs (AMD EPYC).", "r²SCAN single point with exchange couplings (20 atoms, 108 k-points, spin-polarised): 1.7 min on 16 vCPUs (AMD EPYC).", "UppASD, classical Heisenberg Monte Carlo temperature scan with the model's ground state and spin waves (2 spins and 86 couplings per cell, supercells of some thousands of spins): 24 s on 16 vCPUs (AMD EPYC).", "Together these used 35 vCPU-minutes."]}}